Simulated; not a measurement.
{"property": "migration barrier, by several methods", "host": "BAs", "host_structure": "zinc-blende", "defect": "interstitial Na", "charge": 1, "unpaired_electrons": 0, "definition": "The highest point of the lowest path that was found on which the guest can travel without end in at least one direction, counted from the defect's lowest form (a form is a relaxed local minimum), at a fixed charge and spin. As for diffusion in equilibrium, the path needn't pass through that form, though a guest that starts there has to get out of it first. The guest may take a host atom's site while that atom stays beside it (within 3.3 Å for the lowest form, unless the path has a lower one, and about 4.7 Å on the way, or 0.3 Å more in the larger cell). It leaves out the energy to form the defect, and any trapping at others. That path is r²SCAN's, for travel in all three dimensions. Only this charge was tried. It needn't be the stable one at a given Fermi level.", "in_every_method": "The structures are r²SCAN's, in fixed supercells on the host's r²SCAN lattice, and the other methods' values are at those. A method shares the doubts of those that it builds on. There is no zero-point, thermal or spin–orbit term, and the two functionals have no added dispersion term. The values are for supercells with no spin polarisation, and a state with opposite moments on two parts of the defect can be lower. A charged cell has a uniform background, and no correction, which would nearly cancel in a barrier.", "check_against_measurements": "Only the two functionals were set against measurements of anything like this defect. The search can miss a lower form or path, which no later method would mend, and a measured barrier can include trapping or be along a harder direction.", "methods": [{"method": "r²SCAN", "program": "dft", "how": "Plane-wave PAW DFT, on the host's r²SCAN lattice, with the supercell fixed and all atoms free. Forms were relaxed from many starts and joined by climbing-image elastic bands, in r²SCAN at 420 eV, in 64 sites with 2×2×2 k-points. The search then went on from its low forms and hops in 216 sites with one mean-value k-point. In all it took 39 relaxations and 11 bands in r²SCAN. r²SCAN's barrier is from single points on the deciding structures, at 520 eV with 2×2×2 k-points. Those runs were made earlier, and aren't among the times below.", "known_error": "It missed 10 loosely measured barriers of interstitials, most in nitrides, by 0.43 eV on average (at worst 1.15 too low).", "barrier_eV": 1.98}, {"method": "HSE06", "program": "dft", "how": "r²SCAN's value, plus the change from r²SCAN to HSE06 in self-consistent single points, in 64 sites at 520 eV with 2×2×2 k-points.", "known_error": "With its own structures it did about as well as r²SCAN on those.", "barrier_eV": 1.99}, {"method": "RPA+ on r²SCAN's orbitals", "program": "dft", "how": "r²SCAN's value, plus the change from r²SCAN to exact exchange with random-phase correlation and a local short-range correction, evaluated once on r²SCAN's orbitals. That is for the whole cell of 64 sites at 500 eV, without the cores' correlation, at the one k-point (½, ½, 0).", "known_error": "It wasn't checked on this sort of defect, and was no nearer than r²SCAN to other guests' measured barriers. Another k-point moved its change by up to 0.24 eV in a test with a small gap, and by 0.03 or less in four others.", "barrier_eV": 1.99, "each_run_with_its_scf": ["12.0 minutes on 32 vCPUs, with 18 GiB", "11.0 minutes on 32 vCPUs, with 18 GiB"]}, {"method": "RPA+ on HSE06's orbitals", "program": "dft", "how": "HSE06's value, plus the change from HSE06 to exact exchange with random-phase correlation and a local short-range correction, evaluated once on HSE06's orbitals. That is for the whole cell of 64 sites at 500 eV, without the cores' correlation, at the one k-point (½, ½, 0).", "known_error": "It wasn't checked on this sort of defect, and was no nearer than r²SCAN to other guests' measured barriers. Other k-points moved its change by up to 0.05 eV in five hops in Si and Ge.", "barrier_eV": 1.99, "each_run_with_its_scf": ["14.6 minutes on 32 vCPUs, with 22 GiB", "14.6 minutes on 32 vCPUs, with 21 GiB"]}, {"method": "CCSD(T) embedded in RPA+", "program": "dft", "how": "The value in RPA+ on HSE06's orbitals, plus the change when coupled cluster with singles, doubles and perturbative triples replaces it for 62 electrons on and around 1 Na, 4 B and 3 As, in the same cell and at the same k-point. It keeps about 8 to 11 virtual natural orbitals for each occupied one, with an MP2 correction for more. The rest of the crystal stays in RPA+.", "known_error": "It wasn't checked on this sort of defect, and was no nearer than r²SCAN to other guests' measured barriers. A larger region or more virtual orbitals moved it by up to 0.03 eV in five simple closed-shell hops.", "doubts": ["Some of these results are doubtful; see the notes after them."], "barrier_eV": 2.02, "each_run_with_its_scf_and_rpa": ["42.8 minutes on 32 vCPUs, with 41 GiB", "42.1 minutes on 32 vCPUs, with 41 GiB"], "notes_on_the_results": {"doubts": ["The region's orbitals weren't clearly set apart from the rest in both structures, so the two regions may not be alike."]}}], "warnings_in_those_runs": {"correlation_precision": "With these settings, the correlated method runs partly below double precision."}, "structures": {"about": "r²SCAN's places in the smaller cell, in Å, of the atoms near the change, at the minimum and then at the saddle, where like atoms are paired by nearness. The saddle needn't lie beside the minimum, so the arrows needn't show a single hop, and an atom's periodic image may be nearer to the guest than the place that is shown. A star marks CCSD(T)'s region.", "unit_cell_ang": [[4.784, 0.0, 0.0], [0.0, 4.784, 0.0], [0.0, 0.0, 4.784]], "supercell_ang": [[0.0, 0.0, 9.568], [9.568, 0.0, 0.0], [0.0, 9.568, 0.0]], "atoms": ["Na* 0.00 0.00 0.00 → 0.66 -0.66 0.66", "B* 1.26 1.26 1.26 → 1.26 1.34 1.26", "B* 1.26 -1.26 -1.26 → 1.26 -1.26 -1.34", "B* -1.26 -1.26 1.26 → -1.34 -1.26 1.26", "B* -1.26 1.26 -1.26 → -1.17 1.17 -1.17", "As* 0.00 -2.49 0.00 → -0.10 -2.62 -0.10", "As* 2.50 0.00 0.00 → 2.62 0.11 -0.10", "As* 0.00 0.00 2.50 → -0.10 0.11 2.62", "As 0.00 0.00 -2.50 → 0.01 -0.01 -2.41", "As -2.50 0.00 0.00 → -2.41 -0.01 0.01", "As 0.00 2.50 0.00 → 0.01 2.41 0.01", "As 2.39 -2.39 2.39 → 2.36 -2.36 2.36", "B 1.21 -3.61 1.21 → 1.17 -3.62 1.17", "B 3.62 -1.21 1.21 → 3.62 -1.17 1.17", "B 1.21 -1.21 3.62 → 1.17 -1.17 3.62"]}, "run_times": ["r²SCAN single point, in the DFT code, 2 runs (65 atoms): 18 to 19 s each on 16 vCPUs (AMD EPYC).", "HSE06 single point, in the DFT code, 2 runs (65 atoms): 79 to 87 s each on 16 vCPUs (AMD EPYC).", "RPA+ single point on r²SCAN's orbitals, in the DFT code, 2 runs (65 atoms): 661 to 722 s each on 32 vCPUs (AMD EPYC).", "RPA+ single point on HSE06's orbitals, in the DFT code, 2 runs (65 atoms): 876 to 879 s each on 32 vCPUs (AMD EPYC).", "CCSD(T) within RPA+ single point on HSE06's orbitals, in the DFT code, 2 runs (65 atoms): 2,528 to 2,571 s each on 32 vCPUs (AMD EPYC)."]}